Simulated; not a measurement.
{"formula": "La2Fe3CoSi4", "space_group": "P-4m2", "property": "electric field gradients and quadrupole couplings", "method": {"name": "r²SCAN", "program": "dft", "known_error": "In our tests on 74 crystals, none a known magnet or with a U, 83 quadrupole couplings lay typically 10% from the measured ones, but small ones can be far off, and in four salts with nearly degenerate d orbitals Fe's Mössbauer splittings were mostly 1.6 to 3 times too large."}, "notes": ["The gradients are for atoms at rest. Vzz is the tensor's principal value of largest size. A coupling is the size of eQVzz/h, for the isotope's tabulated quadrupole moment Q (Stone, IAEA, INDC(NDS)-0833, 2021). A site's number counts its element's sites in the structure's order.", "The remaining notes are on the crystal's structure and ground state.", "r²SCAN puts the magnetic metals Cr, Fe and Co too low in energy beside many of their compounds, so one that has been made can seem unstable, most of all where that element is among its competing phases.", "r²SCAN can give a metal moments that are too large, or that the real one lacks, and can choose the wrong order."], "caution": "The crystal's structure or ground state is in some doubt; see the notes after the results.", "values": {"sites": {"La": {"Vzz_1e21_V_per_m2": -7.59, "asymmetry": 0.09, "isotope": "139La", "quadrupole_coupling_size_MHz": 37.8, "highest_NQR_line_MHz": 8.1}, "Fe1": {"Vzz_1e21_V_per_m2": 0.71, "asymmetry": 0.68}, "Fe2": {"Vzz_1e21_V_per_m2": 0.39, "asymmetry": 0.71}, "Fe3": {"Vzz_1e21_V_per_m2": -2.3, "asymmetry": 0.47}, "Co": {"Vzz_1e21_V_per_m2": 0.69, "asymmetry": 0.56, "Vzz_axis": "at right angles to c", "isotope": "59Co", "quadrupole_coupling_size_MHz": 7.0, "highest_NQR_line_MHz": 1.45}, "Si1": {"Vzz_1e21_V_per_m2": 3.85, "asymmetry": 0.35}, "Si2": {"Vzz_1e21_V_per_m2": 3.4, "asymmetry": 0.08}}}, "structure": {"cell": {"a": 4.094, "c": 10.074}, "sites": [["La", "2g", 0, 0.5, 0.2527], ["Fe", "1a", 0, 0, 0], ["Fe", "1b", 0.5, 0.5, 0], ["Fe", "1c", 0.5, 0.5, 0.5], ["Co", "1d", 0, 0, 0.5], ["Si", "2g", 0, 0.5, 0.6109], ["Si", "2g", 0, 0.5, 0.8792]], "relaxed_in": "r²SCAN", "starting_structure": "a guess, made by putting other elements into another crystal's structure, and relaxing or resizing it with learned potentials"}, "ground_state": {"method": "r²SCAN", "program": "dft", "energy_above_hull_meV_per_atom": 38, "magnetic_order": "antiferromagnetic"}, "notes_on_the_results": {"notes": ["By Löwdin's projections, Co's d orbitals hold 7.89 electrons, and dxy + dx²−y² − (dxz + dyz)/2 − dz² is +0.05, with z along the axis of Vzz. These counts move charge from anions to cations, so they compare only between sites with like neighbours, and to about 0.03 electron. A positive imbalance makes Vzz more positive, but uneven p orbitals, which aren't counted, often outweigh it.", "At La, Fe1, Fe2, Fe3, Si1 and Si2, a coarser mesh of k-points may change the gradient by up to a quarter, or by 0.04 × 10²¹ V/m² where it is small.", "The gradients are those of the magnetic state, whose order, uneven filling of the orbitals or slight distortion can give a site a gradient or an asymmetry that the structure's symmetry forbids. Where it makes a site's atoms differ, the largest is given. Vzz runs from −7.59 to −6.90 at La. An NQR line leaves out the hyperfine field of that order, which would split it.", "The remaining notes are on the crystal's structure and ground state.", "In its magnetic order, a distortion strains the crystal by up to 1.0%, which is averaged out in the structure that is given."]}, "run_times": {"this_property": ["r²SCAN single point with electric field gradients, 2 runs (20 atoms, spin-polarised): 3.6 min (252 k-points) and 5.6 min (576 k-points) on 16 vCPUs (AMD EPYC).", "r²SCAN single point (20 atoms, 288 k-points, spin-polarised): 3.7 min on 16 vCPUs (AMD EPYC).", "Together these used 3.4 vCPU-hours."]}}